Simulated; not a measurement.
{"formula": "Au(BF4)F", "space_group": "P4/n", "property": "electronic permittivity and Born charges", "method": {"name": "HSE06 perturbation theory, with the ions held, on the structure from r²SCAN, in its magnetic order and averaged over that order's domains", "program": "dft", "known_error": "In our tests of HSE06 on 15 magnetic insulators, beside four in which it gave no value or didn't finish, the electronic permittivity was typically 6% from the measured one, and no crystal's mean error was much over 10%, except in two compounds of Eu, whose values were 20 and 51% too high, but no tested crystal had a moment on a 4d or 5d metal."}, "notes": ["The indices and the reflectance, at normal incidence, hold well below the gap and above the vibrations, and the polarisability is by Clausius and Mossotti's relation. A single permittivity is a mean over directions, and the single index and the reflectance follow from the mean electronic permittivity. The principal indices are listed lowest first, and the birefringence is their spread.", "Tensors have x along a and y in the plane of a and b, and a Born tensor is that of the atom at its site's listed position, with a row for each direction of the field. An element's sites are numbered in the structure's order.", "The structure's stability wasn't tested in HSE06.", "The values leave out spin–orbit coupling.", "The remaining notes are on the crystal's structure and ground state.", "With spin–orbit coupling a gap in r²SCAN is usually too narrow, so it needn't be nearer the real one than the gap without.", "r²SCAN can choose the wrong magnetic order, or give one to a crystal that really has none."], "caution": "Some of these results are doubtful; see the notes after them.", "values": {"electronic_permittivity": 2.93, "refractive_index": 1.71, "principal_refractive_indices": [1.499, 1.499, 2.069], "birefringence": 0.57, "reflectance_below_the_gap": 0.069, "electronic_polarisability_Å3_per_formula_unit": 8.53, "electronic_permittivity_tensor": [[2.25, 0, 0], [0, 2.25, 0], [0, 0, 4.28]], "born_charges_e": [{"site": "Au", "mean": 2.69, "tensor": [[2.2, -0.08, 0], [0.08, 2.2, 0], [0, 0, 3.68]]}, {"site": "B", "mean": 2.48, "tensor": [[2.66, 0.45, 0], [-0.45, 2.66, 0], [0, 0, 2.14]]}, {"site": "F1", "mean": -1.28, "tensor": [[-0.39, 0.01, 0], [-0.01, -0.39, 0], [0, 0, -3.05]]}, {"site": "F2", "mean": -0.97, "tensor": [[-1.52, -0.23, -0.4], [-0.04, -0.71, -0.14], [-0.26, -0.14, -0.69]]}]}, "structure": {"origin_choice": 2, "cell": {"a": 6.693, "c": 4.079}, "sites": [["Au", "2c", 0.25, 0.25, 0.1644], ["B", "2a", 0.25, 0.75, 0], ["F", "2c", 0.25, 0.25, 0.6645], ["F", "8g", 0.1017, 0.6628, 0.8034]], "relaxed_in": "r²SCAN", "starting_structure": "a guess, made by putting other elements into another crystal's structure, and relaxing or resizing it with learned potentials"}, "ground_state": {"method": "r²SCAN", "program": "dft", "energy_above_hull_meV_per_atom": 34, "magnetic_order": "antiferromagnetic"}, "notes_on_the_results": {"notes": ["Where the gap without exact exchange is narrow or closed, as it is here, HSE06's electronic permittivity can be far off.", "The remaining notes are on the crystal's structure and ground state.", "Without a U, the gap in r²SCAN of a compound with moments on an open d shell can be several times too narrow."]}, "run_times": {"this_property": ["HSE06 single point (28 atoms, 3×3×3 k-mesh, spin-polarised): 80 s on 16 vCPUs (AMD EPYC).", "HSE06 DFPT permittivity and Born charges with their ground state (28 atoms, 3×3×3 k-mesh, further k-points of its own for the field's response, spin-polarised): 8.9 min on 32 vCPUs (AMD EPYC).", "Together these used 5.1 vCPU-hours."]}}